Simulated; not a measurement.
{"formula": "Hf2NiRuSb2", "space_group": "I-42d", "property": "electronic permittivity and Born charges", "method": {"name": "HSE06 perturbation theory, with the ions held, on the structure from r²SCAN", "program": "dft", "known_error": "In our tests of HSE06 on 19 crystals without moments, the electronic permittivity was typically 2% from the measured one, and at worst 35% too low."}, "notes": ["The structure's stability wasn't tested in HSE06.", "The values leave out spin–orbit coupling."], "caution": "Some of these results are doubtful; see the notes after them.", "structure": {"cell": {"a": 6.184, "c": 12.343}, "sites": [["Hf", "8d", 0.2479, 0.25, 0.125], ["Ni", "4a", 0, 0, 0], ["Ru", "4b", 0, 0, 0.5], ["Sb", "8d", 0.7551, 0.25, 0.125]], "relaxed_in": "r²SCAN", "starting_structure": "a calculated one from the Open Quantum Materials Database"}, "values": {"electronic_permittivity": null, "refractive_index": null, "principal_refractive_indices": null, "birefringence": null, "reflectance_below_the_gap": null, "electronic_polarisability_Å3_per_formula_unit": null, "electronic_permittivity_tensor": null, "born_charges_e": null}, "ground_state": {"method": "r²SCAN", "program": "dft", "energy_above_hull_meV_per_atom": 0, "magnetic_order": "none"}, "notes_on_the_results": {"notes": ["Those differ slightly, which adds to the error of any difference between the runs, and can by itself fail a check.", "The numbers that follow are only as calculated, and are too unsure to count as results. The response to a field didn't converge with the k-points of our usual mesh, and no finer one was run.", "Electronic permittivity ε∞, with the ions held: 14.93 in the plane of a and b and 15.05 along c, with a mean of 14.97. Well below the gap and above the vibrations, the mean gives a refractive index of 3.869, and the birefringence is 0.015, with the higher index for a field along c.", "Born charges in e, as means over directions: Hf +3.20, Ni −3.19, Ru −6.27, Sb +1.53 (principal values +1.27, +1.63 and +1.69).", "Where the gap without exact exchange is narrow or closed, as it is here, HSE06's electronic permittivity can be far off.", "The remaining notes are on the crystal's structure and ground state.", "Without spin–orbit coupling, a narrow gap in r²SCAN of a compound of Sb, Te, Hg or Tl can be too wide as well as too narrow."]}, "run_times": {"this_property": ["HSE06 single point (12 atoms, 32 k-points): 38 s on 16 vCPUs (Intel Xeon).", "HSE06 DFPT permittivity and Born charges with their ground state (12 atoms, 32 k-points): 20 min on 16 vCPUs (Intel Xeon).", "r²SCAN DFPT permittivity and Born charges with their ground state (12 atoms, 32 k-points): 12 min on 4 vCPUs (Intel Xeon).", "r²SCAN DFPT permittivity and Born charges with their ground state (12 atoms, 5×5×5 k-mesh, further k-points of its own for the field's response): 74 s on 16 vCPUs (Intel Xeon).", "Together these used 6.5 vCPU-hours."]}}